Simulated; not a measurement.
{"formula": "Ba4ZrTi3O12", "space_group": "I4mm", "property": "Seebeck coefficient against doping and temperature", "of": {"carriers": "holes"}, "method": {"name": "Boltzmann equation at a constant relaxation time, on HSE06's bands with spin–orbit coupling, as our own script fitted them to its levels and r²SCAN's", "program": "The DFT code and BoltzTraP2 26.3.1"}, "notes": ["BoltzTraP2 interpolated the bands from 123 k-points that symmetry leaves distinct, and misses further points near the edges by about 1 meV.", "Each mass is that of one parabolic band with as many holes and the same conductivity or Seebeck coefficient.", "While one sign of carrier conducts, the coefficient depends on how the relaxation time changes with energy, and not on its length. The second set of values has scattering in proportion to the density of states, which in doped crystals missed measurements by more, nearly always falling short, and sometimes had the wrong sign.", "Doping only moves the Fermi level in the static crystal's bands, which is crude at 10²¹ per cm³. Phonon drag and polarons are left out, and whether the crystal can be so doped or so heated isn't calculated.", "The remaining notes are on the crystal's structure and ground state.", "The gap in r²SCAN is typically 20 to 30% too narrow, by our tests."], "caution": "Some of these results are doubtful; see the notes after them.", "values": {"net_doping_per_cm3": [1e+18, 1e+19, 1e+20, 1e+21], "seebeck_coefficient_microvolt_per_K": {"300 K": [634, 437, 245, 80], "600 K": [726, 527, 331, 151], "900 K": [782, 584, 386, 199]}, "seebeck_coefficient_with_scattering_by_density_of_states_microvolt_per_K": {"300 K": [570, 374, 191, 57], "600 K": [670, 472, 277, 96], "900 K": [719, 521, 324, 134]}, "seebeck_coefficient_by_axis_microvolt_per_K": {"a": {"300 K": [635, 437, 245, 78], "600 K": [719, 520, 324, 139], "900 K": [767, 568, 371, 180]}, "c": {"300 K": [589, 393, 213, 357], "600 K": [961, 763, 569, 365], "900 K": [960, 761, 561, 347]}}, "conductivity_over_relaxation_time_1e18_per_ohm_m_s": {"300 K": [0.017, 0.17, 1.7, 15], "600 K": [0.015, 0.15, 1.5, 14], "900 K": [0.013, 0.13, 1.3, 12]}, "conductivity_over_relaxation_time_by_axis_1e18_per_ohm_m_s": {"a": {"300 K": [0.026, 0.26, 2.5, 22], "600 K": [0.022, 0.22, 2.2, 19], "900 K": [0.018, 0.18, 1.8, 16]}, "c": {"300 K": [0.00059, 0.0058, 0.049, 0.37], "600 K": [0.0013, 0.013, 0.14, 2.2], "900 K": [0.003, 0.03, 0.31, 3.9]}}, "fermi_level_below_the_valence_band_top_eV": {"300 K": [-0.12, -0.06, 0.0, 0.11], "600 K": [-0.31, -0.19, -0.07, 0.09], "900 K": [-0.52, -0.34, -0.16, 0.04]}, "conductivity_mass_in_electron_masses": {"300 K": [1.6, 1.6, 1.7, 1.9], "600 K": [1.9, 1.9, 1.9, 2.1], "900 K": [2.2, 2.2, 2.2, 2.4]}, "seebeck_mass_in_electron_masses": {"300 K": [3.0, 3.0, 3.0, 2.8], "600 K": [3.0, 3.0, 3.0, 3.1], "900 K": [3.1, 3.1, 3.1, 3.2]}, "highest_power_factor_over_relaxation_time_1e10_W_per_m_K2_s": {"300 K": 13, "600 K": 31, "900 K": 47}, "doping_at_that_power_factor_per_cm3": {"300 K": 3e+20, "600 K": 1e+21, "900 K": 1e+21}, "seebeck_coefficient_at_that_power_factor_microvolt_per_K": {"300 K": 152, "600 K": 151, "900 K": 199}, "gap_of_these_bands_eV": 3.54}, "structure": {"cell": {"a": 8.073, "c": 8.209}, "sites": [["Ba", "8c", 0.2493, 0.2493, 0], ["Zr", "2a", 0, 0, 0.2525], ["Ti", "2a", 0, 0, 0.7505], ["Ti", "4b", 0, 0.5, 0.2376], ["O", "2a", 0, 0, -0.0004], ["O", "2a", 0, 0, 0.5147], ["O", "4b", 0, 0.5, 0.0163], ["O", "8d", 0.2496, 0, 0.7561], ["O", "8d", 0.2585, 0, 0.2594]], "relaxed_in": "r²SCAN", "starting_structure": "an ordered model of a disordered alloy, made by putting other elements into a structure from the Materials Project or the Crystallography Open Database and relaxing it with the learned potential PET-OMat"}, "ground_state": {"method": "r²SCAN", "program": "dft", "energy_above_hull_meV_per_atom": 7, "magnetic_order": "none"}, "notes_on_the_results": {"notes": ["The bands are r²SCAN's, corrected by a fit to HSE06's own levels at 35 k-points. Near the edges the fit misses a point that is left out of it by about 2 meV, on average.", "The bands have a gap of 3.54 eV, against a gap of 2.47 eV in r²SCAN with spin–orbit coupling.", "Within 0.3 eV of their top, the valence bands have maxima at the zone-boundary point k = (0, 0, 1) (one valley), at the zone-boundary point k = (0, 0, 1) (one valley, shared by 2 bands, 0.18 eV lower), at Γ (one valley, shared by 2 bands, 0.23 eV lower) and at Γ (one valley, 0.29 eV lower). Here k is in the reciprocal axes of the conventional cell. Valleys with a barrier of under 15 meV between them count as one.", "The values without an axis are for grains of all orientations side by side. It can conduct under 5% as well along c as it does at best, so the coefficient there is of little use.", "The highest power factor is sought among the dopings of 10¹⁷ to 10²¹ per cm³ that give the coefficient the carriers' own sign, and leave the Fermi level within 0.5 eV of the gap. At 600 and 900 K it is still rising at one of those limits."], "on_the_method": {"known_error": "In our only tests with gaps over 1 eV in r²SCAN, on three oxides and TiCoSb, whose gaps reach 2.2 eV, it fell short of all 14 measured coefficients, typically by a third."}}, "run_times": {"this_property": ["r²SCAN+SOC single point with band energies, 5 runs (20 atoms, 32 k-points): from 16 s (bands at 5 k-points) to 63 s (bands at 86 k-points) on 16 vCPUs (AMD EPYC), summing to 2.5 min.", "Gaussian-process model of a hybrid's correction to the bands, 3 runs: 1 to 2 s each on 4 vCPUs (AMD EPYC), summing to 5 s.", "HSE06+SOC single point with band energies, 3 runs (20 atoms, 16 k-points, light settings): from 3.1 min (bands at 9 k-points) to 5.9 min (bands at 12 k-points) on 16 vCPUs (AMD EPYC), summing to 14 min.", "BoltzTraP2, band interpolation and Boltzmann transport (20 atoms, 34 bands, 123 irreducible k-points): 12 s on 4 vCPUs (AMD EPYC).", "BoltzTraP2, band interpolation and search for valleys (20 atoms, 34 bands, 123 irreducible k-points): 3 s on 4 vCPUs (AMD EPYC).", "Together these used 4.4 vCPU-hours."]}}